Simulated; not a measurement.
{"formula": "Sr2TiO3F2", "space_group": "P4/nmm", "property": "electric field gradients and quadrupole couplings", "method": {"name": "r²SCAN", "program": "dft", "known_error": "In our tests on 74 crystals, 83 quadrupole couplings of various elements lay typically 10% from the measured ones, and within 25% four times in five, though small ones can be far off."}, "notes": ["The gradients are for atoms at rest. Vzz is the tensor's principal value of largest size. A coupling is the size of eQVzz/h, for the isotope's tabulated quadrupole moment Q (Stone, IAEA, INDC(NDS)-0833, 2021). A site's number counts its element's sites in the structure's order.", "The remaining notes are on the crystal's structure and ground state.", "The gap in r²SCAN is typically 20 to 30% too narrow, by our tests."], "caution": "Some of these results are doubtful; see the notes after them.", "structure": {"origin_choice": 2, "cell": {"a": 3.778, "c": 15.689}, "sites": [["Sr", "2c", 0.25, 0.25, 0.0967], ["Sr", "2c", 0.25, 0.25, 0.3966], ["Ti", "2c", 0.25, 0.25, 0.7371], ["O", "2c", 0.25, 0.25, 0.8483], ["O", "4f", 0.75, 0.25, 0.2948], ["F", "2a", 0.75, 0.25, 0], ["F", "2c", 0.25, 0.25, 0.5566]], "relaxed_in": "r²SCAN", "starting_structure": "a calculated one from the Materials Cloud three-dimensional crystals database, as copied in the data set Massive Atomic Diversity"}, "values": {"sites": {"Sr1": {"Vzz_1e21_V_per_m2": 2.4, "asymmetry": 0.0, "isotope": "87Sr", "quadrupole_coupling_size_MHz": 17.7, "highest_NQR_line_MHz": 2.95}, "Sr2": {"Vzz_1e21_V_per_m2": -6.15, "asymmetry": 0.0, "isotope": "87Sr", "quadrupole_coupling_size_MHz": 45.3, "highest_NQR_line_MHz": 7.55}, "Ti": {"Vzz_1e21_V_per_m2": 3.26, "asymmetry": 0.0, "Vzz_axis": "along c (towards a neighbouring O)", "isotope": "49Ti", "quadrupole_coupling_size_MHz": 19.4, "highest_NQR_line_MHz": 4.17}, "O1": {"Vzz_1e21_V_per_m2": -1.47, "asymmetry": 0.0, "isotope": "17O", "quadrupole_coupling_size_MHz": 0.909, "highest_NQR_line_MHz": 0.273}, "O2": {"Vzz_1e21_V_per_m2": -3.35, "asymmetry": 0.86, "isotope": "17O", "quadrupole_coupling_size_MHz": 2.08, "highest_NQR_line_MHz": 0.562}, "F1": {"Vzz_1e21_V_per_m2": 2.28, "asymmetry": 0.0}, "F2": {"Vzz_1e21_V_per_m2": -1.0, "asymmetry": 0.0}}}, "ground_state": {"method": "r²SCAN", "program": "dft", "energy_above_hull_meV_per_atom": 75, "magnetic_order": "none"}, "notes_on_the_results": {"notes": ["Where the asymmetry is near 1, Vzz's sign and axis say little."]}, "run_times": {"this_property": ["r²SCAN single point with electric field gradients (16 atoms, 196 k-points): 11 s on 4 vCPUs (AMD EPYC)."]}}